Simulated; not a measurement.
{"formula": "NiCu3", "space_group": "P2/m", "property": "optical response and colour of a metal", "method": {"name": "r²SCAN", "program": "dft", "known_error": "In our tests on 21 metals, its reflectance near 633 nm missed the measured one by 4 percentage points in the median, but by 19 to 28 in copper, TiN and AuAl₂, and in an earlier test by 38 in VN."}, "notes": ["The spectrum is that of independent particles, without local fields or spin–orbit coupling. The free electrons' damping isn't calculated, but taken as 0.1 eV. The transitions between bands are smeared by 0.1 eV, and their lifetimes, which would smooth peaks and dips, are left out.", "A reflectance is a flat surface's at normal incidence, and the colour is that of its mirror reflection in daylight. They and ε are means over polarisations. The film is free-standing and has that mean ε, and the sunlight is AM1.5G. The sphere is far smaller than the wavelength, and a value for a range is a mean over photon energy.", "r²SCAN puts the filled d bands of Cu too high, so any transitions from them begin too low, in a true metal by some tenths of an eV.", "The lowest plasmon is taken as the first energy at which ε₁ rises through zero with an ε₂ under 2, or under 5 if that zero is sharp."], "structure": {"cell": {"a": 2.441, "b": 4.059, "c": 4.548, "beta": 97.2}, "sites": [["Ni", "1a", 0, 0, 0], ["Cu", "1g", 0.5, 0, 0.5], ["Cu", "2n", 0.2536, 0.5, 0.7525]], "relaxed_in": "r²SCAN", "starting_structure": "a calculated one from the Alexandria database"}, "values": {"unscreened_plasma_energy_of_free_electrons_eV": 6.39, "least_unscreened_plasma_energy_over_polarisations_eV": 6.17, "polarisation_of_plasmon_and_onset": "none, as they are those of the mean ε", "lowest_plasmon_eV": null, "interband_onset_eV": null, "reflectance_percent": {"450 nm": 60, "550 nm": 66, "633 nm": 68, "650 nm": 68}, "permittivity_at_633_nm": {"ε1": -12, "ε2": 17}, "interband_ε2": {"0.5 eV": 42, "0.75 eV": 35, "1 eV": 33, "1.25 eV": 27, "1.5 eV": 23, "2 eV": 16, "3 eV": 8.4, "5 eV": 5.7}, "plasmonic_quality_−ε1/ε2_at_633_nm": 0.72, "colour_CIELAB": {"L*": 85, "a*": 0, "b*": 5, "C*": 5}, "sunlight_absorbed_by_an_opaque_piece_percent": 29, "daylight_through_a_10_nm_film_percent": 27, "width_of_hyperbolic_range_eV": 0.0, "absorption_of_a_small_sphere_in_water_um2_per_um3": {"400 to 700 nm": 20, "700 to 1350 nm": 4.0}, "mean_interband_ε2_from_800_to_2500_nm": 31}, "ground_state": {"method": "r²SCAN", "program": "dft", "energy_above_hull_meV_per_atom": 68, "magnetic_order": "none"}, "notes_on_the_results": {"notes": ["The free electrons' plasma energy is 6.39 eV (6.5 at 15° from a, 6.5 along b and 6.2 at 22° from c). The mean ε₁ first rises through zero at 4.67 eV, but with an ε₂ of 3.8 that is too damped to count as a plasmon. With such a loss a zero counts only if its width is under a fifth of its energy, and this one's width is 1.25 eV. The mean ε has no plasmon up to 24 eV.", "Up to 8 eV, the mean ε₂ of the transitions between bands has a local peak of 8.8 at 5.2 eV. It is already over 1 at 0.3 eV, the lowest energy that is looked at, so no onset is given.", "At 633 nm, depending on the polarisation, the reflectance runs from 67 to 69%, a contrast of 3 points by the unrounded values.", "Between 0.5 and 5 eV, a small sphere of it in water absorbs with its most prominent peak at 4.30 eV, where its cross-section for each volume is 89 μm² per μm³ and ε is −1.9 + 4.5i for the polarisation that absorbs most. The sphere's plasmon needs ε₁ near −3.5 and a small ε₂.", "The remaining notes are on the crystal's structure and ground state.", "Another structure of this formula, one built by analogy with a form of PdCu₃, in space group P4/mmm, lies 43 meV per atom below the crystal."]}, "run_times": {"this_property": ["r²SCAN single point with independent-particle optics (4 atoms, 1,274 k-points, 637-point k-mesh for the optics, 61 bands, k·p interpolation between the k-points): 79 s on 4 vCPUs (AMD EPYC)."]}}